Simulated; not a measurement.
{"formula": "LiMgPO4", "space_group": "Pnma", "property": "the electronic and static permittivities, Born charges and optical vibrations at Γ", "method": {"name": "the dielectric response, starting from the crystal as relaxed in PBE+D3", "program": "our DFT code", "run_in": "PBE+D3", "as_run": ["Our DFT code calculated the response to a field and the vibrations at Γ by perturbation theory in PBE+D3, for the relaxed crystal."], "by_quantity": ["birefringence: PBE+D3, of the electrons alone, at long wavelengths; in size", "refractive index: PBE+D3, of the electrons alone, at long wavelengths"], "in_general": "Perturbation theory gives the electronic permittivity and, except in most magnets, the Born charges. Where it can't take the ground state's functional, another stands in. Harmonic vibrations give the ions' part. Against measurements, r²SCAN's electronic permittivity was typically 5% off (HSE06's 2%), at worst 31% high or 66% low, and the top frequency 3%. Across 120 crystals, r²SCAN's static permittivity was typically 4% off below 20, and 21% above. Our DFT code gives the electrons' response and force constants. A repeat uses VASP. Our own scripts take slopes where runs give only forces or Berry phases, impose symmetry and sum rules, find the modes, and apply Gonze and Lee's formulas."}, "notes": ["Our DFT code calculated the response to a field and the vibrations at Γ by perturbation theory in PBE+D3, for the relaxed crystal."], "values": {"electronic_permittivity": 2.71, "static_permittivity": 7.4, "refractive_index": 1.646, "birefringence": 0.022, "lowest_optical_vibration_at_Γ_in_cm⁻¹": 118, "highest_vibration_at_Γ_without_the_longitudinal_shift_in_cm⁻¹": 1117, "highest_vibration_at_Γ_with_the_longitudinal_shift_in_cm⁻¹": 1158}, "structure": {"cell": {"a": 10.127, "b": 5.895, "c": 4.685}, "sites": [["Li", "4a", 0, 0, 0], ["Mg", "4c", 0.2226, 0.25, 0.4807], ["P", "4c", 0.4065, 0.25, 0.915], ["O", "4c", 0.0492, 0.25, 0.7051], ["O", "4c", 0.4007, 0.25, 0.2423], ["O", "8d", 0.1655, 0.5419, 0.2762]], "relaxed_in": "PBE+D3", "starting_structure": "a measured one from the Crystallography Open Database"}, "notes_on_the_results": {"notes": ["Electronic permittivity ε∞, with the ions held: 2.68 along a, 2.69 along b and 2.75 along c, with a mean of 2.71. Well below the gap and above the vibrations, the mean gives a refractive index of 1.646, and the birefringence is 0.022.", "Born charges in e, as means over directions: Li +1.09 (principal values +0.77, +1.16 and +1.33), Mg +2.17, P +3.17, O1 −1.58 (principal values −2.15, −1.31 and −1.28), O2 −1.60 (principal values −2.36, −1.22 and −1.20), O3 −1.62 (principal values −2.22, −1.46 and −1.20).", "Static permittivity, with the ions free and the cell held: 7.22 along a, 7.44 along b and 7.50 along c, with a mean of 7.39. Of the 4.68 that the ions add to the mean, 0.46 comes from the vibration at 386 cm⁻¹ (kinetic energy 55% Mg, 27% O and 18% Li), 0.42 from that at 203 cm⁻¹ (93% Li) and 0.42 from that at 382 cm⁻¹ (37% Mg, 32% O and 31% Li). The polar vibrations' mean frequency, weighted by what each adds and taken over inverse squares, is 313 cm⁻¹.", "Optical vibrations at Γ, without the longitudinal shift, run from 118 to 1117 cm⁻¹, and number 81. The lowest one's kinetic energy is 50% O, 28% P and 13% Li, and the highest one's 56% O and 42% P. With the field that a long polar wave brings, the highest frequency in any direction is 1158 cm⁻¹."]}, "run_times": {"this_calculation": ["Our DFT code, PBE+D3 DFPT Γ-point phonons, permittivity and Born charges with their ground state (28 atoms, 36 k-points): 2.8 min on 16 vCPUs (AMD EPYC)."]}}